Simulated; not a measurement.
{"series": "Core levels of the products of the adsorption of AlMe3 on Si(100)", "what_changes": "how the surface is ended", "about": "These values are gathered from the members' own records, and the series may have further members that aren't given here. A pair of members is compared in the methods that have both. The methods disagree on it if two put it in opposite orders, each by more than any stated margin, and it's otherwise too close to tell if one is within that margin. Signs are counted likewise. A percentage is null where the mean size is within the margin. Agreement between methods doesn't show that they're right.", "quantities": [{"quantity": "Al 2p3/2 binding energy from the clean face's vacuum level, in eV", "methods_and_checks": ["Plane-wave PAW DFT in VASP 6.6.1, as the difference of total energies with and without a core hole, corrected on a surface for the hole's periodic images. Each functional takes the same structure, which r²SCAN+rVV10 in our DFT code relaxed, mostly from a learned potential's proposal. Each element's binding energies are tied to one measured line, so the functionals' agreement on their size shows little, and it's their changes between members that test them. The runs have a frozen core, and on our test molecules r²SCAN's 2p shifts of Al, Si, P and S were on average 6 to 7% larger than all-electron PySCF's, by up to 0.6 eV, and some metals' were off by as large a share or more. A small shift whose initial- and final-state parts nearly cancel can be off by a larger one. A member with unlike atoms of an element gives the sort that its note names. Unless the quantity names an element, that atom can be of another element from one member to the next, as the one that binds comes first. Outside metals each face has its own zero, its vacuum level, so a change of binding energy between faces includes that of their potentials, and spectra wouldn't show it as it stands. Members can differ in their site and coverage, and their own records have the known errors."], "members": [{"member": "bare Si(100), with buckled dimers (p(2×2))", "note": "2p3/2 of Al in C2H6Al, bonded to 2 C, and to 2 Si of the surface; its sort is unchecked against measurements", "r²SCAN": 77.28, "HSE06": 77.23, "PBEsol": 77.27}, {"member": "Si(100)-(2×1), with one Br on each dimer atom", "note": "2p3/2 of Al in C2H6Al, bonded to 2 C, and to Br of the surface; its sort is unchecked against measurements", "r²SCAN": 79.18, "HSE06": 79.18, "PBEsol": 79.03}, {"member": "Si(100)-(2×1), with one Cl on each dimer atom", "note": "2p3/2 of Al in C2H6Al, bonded to 2 C, and to Cl of the surface; its sort is unchecked against measurements", "r²SCAN": 79.32, "HSE06": 79.33, "PBEsol": 79.18}, {"member": "Si(100)-(2×1), with one F on each dimer atom", "note": "2p3/2 of Al in C2H6Al, bonded to 2 C, and to 2 F of the surface; its sort is unchecked against measurements", "r²SCAN": 79.7, "HSE06": 79.7, "PBEsol": 79.52}, {"member": "Si(100)-(2×1), with one OH and one H on each dimer, and every OH on the same side of the row", "note": "2p3/2 of Al in C2H6Al, bonded to 2 C, and to 2 O of the surface; its sort is unchecked against measurements", "r²SCAN": 77.6, "HSE06": 77.54, "PBEsol": 77.47}], "agreement": {"margin": 0.1, "all methods": {"on_each_member's_sign": {"agree": 5, "disagree": 0}, "on_each_pair's_order": {"agree": 10, "disagree": 0}}, "HSE06 against r²SCAN": {"on_each_member's_sign": {"agree": 5, "disagree": 0}, "on_each_pair's_order": {"agree": 10, "disagree": 0}, "mean_difference": -0.02, "mean_absolute_difference_as_percent_of_the_mean_size": 0.0, "mean_absolute_difference_in_changes_between_members_as_percent_of_their_mean_size": 2.9}, "PBEsol against r²SCAN": {"on_each_member's_sign": {"agree": 5, "disagree": 0}, "on_each_pair's_order": {"agree": 10, "disagree": 0}, "mean_difference": -0.122, "mean_absolute_difference_as_percent_of_the_mean_size": 0.2, "mean_absolute_difference_in_changes_between_members_as_percent_of_their_mean_size": 5.5}}}, {"quantity": "shift from free AlMe3's Al bonded to 3 C, in eV", "methods_and_checks": ["Plane-wave PAW DFT in VASP 6.6.1, as the difference of total energies with and without a core hole, corrected on a surface for the hole's periodic images. Each functional takes the same structure, which r²SCAN+rVV10 in our DFT code relaxed, mostly from a learned potential's proposal. Each element's binding energies are tied to one measured line, so the functionals' agreement on their size shows little, and it's their changes between members that test them. The runs have a frozen core, and on our test molecules r²SCAN's 2p shifts of Al, Si, P and S were on average 6 to 7% larger than all-electron PySCF's, by up to 0.6 eV, and some metals' were off by as large a share or more. A small shift whose initial- and final-state parts nearly cancel can be off by a larger one. A member with unlike atoms of an element gives the sort that its note names. Unless the quantity names an element, that atom can be of another element from one member to the next, as the one that binds comes first. Outside metals each face has its own zero, its vacuum level, so a change of binding energy between faces includes that of their potentials, and spectra wouldn't show it as it stands. Members can differ in their site and coverage, and their own records have the known errors."], "members": [{"member": "bare Si(100), with buckled dimers (p(2×2))", "note": "2p3/2 of Al in C2H6Al, bonded to 2 C, and to 2 Si of the surface; counted from free AlMe3's Al bonded to 3 C; its sort is unchecked against measurements", "r²SCAN": -2.06, "HSE06": -2.07, "PBEsol": -2.05}, {"member": "Si(100)-(2×1), with one Br on each dimer atom", "note": "2p3/2 of Al in C2H6Al, bonded to 2 C, and to Br of the surface; counted from free AlMe3's Al bonded to 3 C; its sort is unchecked against measurements", "r²SCAN": -0.16, "HSE06": -0.13, "PBEsol": -0.29}, {"member": "Si(100)-(2×1), with one Cl on each dimer atom", "note": "2p3/2 of Al in C2H6Al, bonded to 2 C, and to Cl of the surface; counted from free AlMe3's Al bonded to 3 C; its sort is unchecked against measurements", "r²SCAN": -0.02, "HSE06": 0.03, "PBEsol": -0.14}, {"member": "Si(100)-(2×1), with one F on each dimer atom", "note": "2p3/2 of Al in C2H6Al, bonded to 2 C, and to 2 F of the surface; counted from free AlMe3's Al bonded to 3 C; its sort is unchecked against measurements", "r²SCAN": 0.36, "HSE06": 0.4, "PBEsol": 0.21}, {"member": "Si(100)-(2×1), with one OH and one H on each dimer, and every OH on the same side of the row", "note": "2p3/2 of Al in C2H6Al, bonded to 2 C, and to 2 O of the surface; counted from free AlMe3's Al bonded to 3 C; its sort is unchecked against measurements", "r²SCAN": -1.74, "HSE06": -1.76, "PBEsol": -1.85}], "agreement": {"margin": 0.1, "all methods": {"on_each_member's_sign": {"agree": 4, "disagree": 0, "too_close_to_tell": 1}, "on_each_pair's_order": {"agree": 10, "disagree": 0}}, "HSE06 against r²SCAN": {"on_each_member's_sign": {"agree": 4, "disagree": 0, "too_close_to_tell": 1}, "on_each_pair's_order": {"agree": 10, "disagree": 0}, "mean_difference": 0.018, "mean_absolute_difference_as_percent_of_the_mean_size": 3.5, "mean_absolute_difference_in_changes_between_members_as_percent_of_their_mean_size": 2.9}, "PBEsol against r²SCAN": {"on_each_member's_sign": {"agree": 4, "disagree": 0, "too_close_to_tell": 1}, "on_each_pair's_order": {"agree": 10, "disagree": 0}, "mean_difference": -0.1, "mean_absolute_difference_as_percent_of_the_mean_size": 12.0, "mean_absolute_difference_in_changes_between_members_as_percent_of_their_mean_size": 5.2}}}, {"quantity": "C 1s binding energy from the clean face's vacuum level, in eV", "methods_and_checks": ["Plane-wave PAW DFT in VASP 6.6.1, as the difference of total energies with and without a core hole, corrected on a surface for the hole's periodic images. Each functional takes the same structure, which r²SCAN+rVV10 in our DFT code relaxed, mostly from a learned potential's proposal. Each element's binding energies are tied to one measured line, so the functionals' agreement on their size shows little, and it's their changes between members that test them. The runs have a frozen core, and on our test molecules r²SCAN's 2p shifts of Al, Si, P and S were on average 6 to 7% larger than all-electron PySCF's, by up to 0.6 eV, and some metals' were off by as large a share or more. A small shift whose initial- and final-state parts nearly cancel can be off by a larger one. A member with unlike atoms of an element gives the sort that its note names. Unless the quantity names an element, that atom can be of another element from one member to the next, as the one that binds comes first. Outside metals each face has its own zero, its vacuum level, so a change of binding energy between faces includes that of their potentials, and spectra wouldn't show it as it stands. Members can differ in their site and coverage, and their own records have the known errors."], "members": [{"member": "bare Si(100), with buckled dimers (p(2×2))", "note": "1s of C in CH3, bonded to 3 H, and to Si of the surface; its sort is unchecked against measurements", "r²SCAN": 288.92, "HSE06": 288.91, "PBEsol": 288.9}, {"member": "Si(100)-(2×1), with one Br on each dimer atom", "note": "1s of C in CH3, bonded to 3 H, and to Si of the surface; its sort is unchecked against measurements", "r²SCAN": 289.04, "HSE06": 289.08, "PBEsol": 288.99}, {"member": "Si(100)-(2×1), with one Cl on each dimer atom", "note": "1s of C in CH3, bonded to 3 H, and to Si of the surface; its sort is unchecked against measurements", "r²SCAN": 289.4, "HSE06": 289.46, "PBEsol": 289.36}, {"member": "Si(100)-(2×1), with one F on each dimer atom", "note": "1s of C in CH3, bonded to 3 H, and to Si of the surface; its sort is unchecked against measurements", "r²SCAN": 289.94, "HSE06": 290.01, "PBEsol": 289.93}, {"member": "Si(100)-(2×1), with one OH and one H on each dimer, and every OH on the same side of the row", "note": "1s of C in CH3, bonded to 3 H, and to Si of the surface; its sort is unchecked against measurements", "r²SCAN": 288.35, "HSE06": 288.39, "PBEsol": 288.37}], "agreement": {"margin": 0.1, "all methods": {"on_each_member's_sign": {"agree": 5, "disagree": 0}, "on_each_pair's_order": {"agree": 9, "disagree": 0, "too_close_to_tell": 1}}, "HSE06 against r²SCAN": {"on_each_member's_sign": {"agree": 5, "disagree": 0}, "on_each_pair's_order": {"agree": 10, "disagree": 0}, "mean_difference": 0.04, "mean_absolute_difference_as_percent_of_the_mean_size": 0.0, "mean_absolute_difference_in_changes_between_members_as_percent_of_their_mean_size": 4.9}, "PBEsol against r²SCAN": {"on_each_member's_sign": {"agree": 5, "disagree": 0}, "on_each_pair's_order": {"agree": 9, "disagree": 0, "too_close_to_tell": 1}, "mean_difference": -0.02, "mean_absolute_difference_as_percent_of_the_mean_size": 0.0, "mean_absolute_difference_in_changes_between_members_as_percent_of_their_mean_size": 4.6}}}, {"quantity": "shift from free AlMe3's C bonded to 3 H and Al, in eV", "methods_and_checks": ["Plane-wave PAW DFT in VASP 6.6.1, as the difference of total energies with and without a core hole, corrected on a surface for the hole's periodic images. Each functional takes the same structure, which r²SCAN+rVV10 in our DFT code relaxed, mostly from a learned potential's proposal. Each element's binding energies are tied to one measured line, so the functionals' agreement on their size shows little, and it's their changes between members that test them. The runs have a frozen core, and on our test molecules r²SCAN's 2p shifts of Al, Si, P and S were on average 6 to 7% larger than all-electron PySCF's, by up to 0.6 eV, and some metals' were off by as large a share or more. A small shift whose initial- and final-state parts nearly cancel can be off by a larger one. A member with unlike atoms of an element gives the sort that its note names. Unless the quantity names an element, that atom can be of another element from one member to the next, as the one that binds comes first. Outside metals each face has its own zero, its vacuum level, so a change of binding energy between faces includes that of their potentials, and spectra wouldn't show it as it stands. Members can differ in their site and coverage, and their own records have the known errors."], "members": [{"member": "bare Si(100), with buckled dimers (p(2×2))", "note": "1s of C in CH3, bonded to 3 H, and to Si of the surface; counted from free AlMe3's C bonded to 3 H and Al; its sort is unchecked against measurements", "r²SCAN": -0.54, "HSE06": -0.57, "PBEsol": -0.64}, {"member": "Si(100)-(2×1), with one Br on each dimer atom", "note": "1s of C in CH3, bonded to 3 H, and to Si of the surface; counted from free AlMe3's C bonded to 3 H and Al; its sort is unchecked against measurements", "r²SCAN": -0.42, "HSE06": -0.4, "PBEsol": -0.56}, {"member": "Si(100)-(2×1), with one Cl on each dimer atom", "note": "1s of C in CH3, bonded to 3 H, and to Si of the surface; counted from free AlMe3's C bonded to 3 H and Al; its sort is unchecked against measurements", "r²SCAN": -0.05, "HSE06": -0.02, "PBEsol": -0.18}, {"member": "Si(100)-(2×1), with one F on each dimer atom", "note": "1s of C in CH3, bonded to 3 H, and to Si of the surface; counted from free AlMe3's C bonded to 3 H and Al; its sort is unchecked against measurements", "r²SCAN": 0.48, "HSE06": 0.53, "PBEsol": 0.39}, {"member": "Si(100)-(2×1), with one OH and one H on each dimer, and every OH on the same side of the row", "note": "1s of C in CH3, bonded to 3 H, and to Si of the surface; counted from free AlMe3's C bonded to 3 H and Al; its sort is unchecked against measurements", "r²SCAN": -1.1, "HSE06": -1.09, "PBEsol": -1.18}], "agreement": {"margin": 0.1, "all methods": {"on_each_member's_sign": {"agree": 4, "disagree": 0, "too_close_to_tell": 1}, "on_each_pair's_order": {"agree": 9, "disagree": 0, "too_close_to_tell": 1}}, "HSE06 against r²SCAN": {"on_each_member's_sign": {"agree": 4, "disagree": 0, "too_close_to_tell": 1}, "on_each_pair's_order": {"agree": 10, "disagree": 0}, "mean_difference": 0.016, "mean_absolute_difference_as_percent_of_the_mean_size": 5.4, "mean_absolute_difference_in_changes_between_members_as_percent_of_their_mean_size": 4.9}, "PBEsol against r²SCAN": {"on_each_member's_sign": {"agree": 4, "disagree": 0, "too_close_to_tell": 1}, "on_each_pair's_order": {"agree": 9, "disagree": 0, "too_close_to_tell": 1}, "mean_difference": -0.108, "mean_absolute_difference_as_percent_of_the_mean_size": 20.8, "mean_absolute_difference_in_changes_between_members_as_percent_of_their_mean_size": 4.4}}}, {"quantity": "shift from the substrate's own line, of a surface atom that the species has changed, in eV", "methods_and_checks": ["Plane-wave PAW DFT in VASP 6.6.1, as the difference of total energies with and without a core hole, corrected on a surface for the hole's periodic images. Each functional takes the same structure, which r²SCAN+rVV10 in our DFT code relaxed, mostly from a learned potential's proposal. Each element's binding energies are tied to one measured line, so the functionals' agreement on their size shows little, and it's their changes between members that test them. The runs have a frozen core, and on our test molecules r²SCAN's 2p shifts of Al, Si, P and S were on average 6 to 7% larger than all-electron PySCF's, by up to 0.6 eV, and some metals' were off by as large a share or more. A small shift whose initial- and final-state parts nearly cancel can be off by a larger one. A member with unlike atoms of an element gives the sort that its note names. Unless the quantity names an element, that atom can be of another element from one member to the next, as the one that binds comes first. Outside metals each face has its own zero, its vacuum level, so a change of binding energy between faces includes that of their potentials, and spectra wouldn't show it as it stands. Members can differ in their site and coverage, and their own records have the known errors."], "members": [{"member": "bare Si(100), with buckled dimers (p(2×2))", "note": "2p3/2 of surface Si bonded to 3 Si, and to C of the species; its sort is unchecked against measurements", "r²SCAN": 0.23, "HSE06": 0.23, "PBEsol": 0.19}, {"member": "Si(100)-(2×1), with one Br on each dimer atom", "note": "2p3/2 of surface Si bonded to 3 Si, and to C of the species; its sort is unchecked against measurements", "r²SCAN": 0.2, "HSE06": 0.19, "PBEsol": 0.16}, {"member": "Si(100)-(2×1), with one Cl on each dimer atom", "note": "2p3/2 of surface Si bonded to 3 Si, and to C of the species; its sort is unchecked against measurements", "r²SCAN": 0.21, "HSE06": 0.2, "PBEsol": 0.17}, {"member": "Si(100)-(2×1), with one F on each dimer atom", "note": "2p3/2 of surface Si bonded to 3 Si, and to C of the species; its sort is unchecked against measurements", "r²SCAN": 0.14, "HSE06": 0.12, "PBEsol": 0.12}, {"member": "Si(100)-(2×1), with one OH and one H on each dimer, and every OH on the same side of the row", "note": "2p3/2 of surface Si bonded to 3 Si, and to C of the species; its sort is unchecked against measurements", "r²SCAN": 0.3, "HSE06": 0.29, "PBEsol": 0.27}], "agreement": {"margin": 0.1, "all methods": {"on_each_member's_sign": {"agree": 5, "disagree": 0}, "on_each_pair's_order": {"agree": 1, "disagree": 0, "too_close_to_tell": 9}}, "HSE06 against r²SCAN": {"on_each_member's_sign": {"agree": 5, "disagree": 0}, "on_each_pair's_order": {"agree": 1, "disagree": 0, "too_close_to_tell": 9}, "mean_difference": -0.01, "mean_absolute_difference_as_percent_of_the_mean_size": 4.6, "mean_absolute_difference_in_changes_between_members_as_percent_of_their_mean_size": null}, "PBEsol against r²SCAN": {"on_each_member's_sign": {"agree": 5, "disagree": 0}, "on_each_pair's_order": {"agree": 1, "disagree": 0, "too_close_to_tell": 9}, "mean_difference": -0.034, "mean_absolute_difference_as_percent_of_the_mean_size": 15.7, "mean_absolute_difference_in_changes_between_members_as_percent_of_their_mean_size": null}}}]}